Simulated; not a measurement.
{"series": "on bare Si(100), with buckled dimers (p(2×2)): SiH₃L dissociates at its bond to L", "what_changes": "the ligand L", "about": "These values are gathered from the members' own records, and the series may have further members that aren't given here. A pair of members is compared in the methods that have both. The methods disagree on it if two put it in opposite orders, each by more than any stated margin, and it's otherwise too close to tell if one is within that margin. Signs are counted likewise. A percentage is null where the mean size is within the margin. Agreement between methods doesn't show that they're right.", "quantities": [{"quantity": "the barrier from the lowest earlier minimum on the surface to the saddle, in eV", "methods_and_checks": ["Plane-wave PAW DFT on slabs in VASP 6.6.1, with no zero-point terms. A learned potential proposed the structures, r²SCAN+rVV10 converged them, and any other method is a single point on those. This sort of step missed our check against measurements. Against 2 measured activation energies of water's and methanol's sticking on Si(001), with zero-point terms added, r²SCAN+rVV10 was off by 0.45 eV on average (123% of their mean size), and too low in each. On the same structures the error was 0.27 eV (74%) in HSE06-D3(BJ), 0.33 eV (92%) in rev-vdW-DF2, 0.15 eV (40%) in RPBE. An apparent activation energy of sticking is only a rough measure of the saddle's energy from the gas. No precursor was checked. These checks, and any counts of repeated searches, are from calculations in our DFT code, another code. On our DFT code's structures for 81 cases, VASP's barriers and energies differed from that code's by a mean 0.016 eV in r²SCAN+rVV10 (1.4% of their mean size), by 0.009 eV or less in HSE06-D3(BJ) and RPBE (under 1%), and by 0.031 eV in rev-vdW-DF2 (3%). In the 38 quickest of 64 cases that were repeated whole, r²SCAN+rVV10's values differed by a median 0.013 eV (1%). But three of those searches ended with another path or site, and had values up to fourfold, or 1.5 eV, apart. RPBE has no dispersion term, so can put a state that dispersion binds, as it does a large adsorbed molecule, far too high. The methods' agreement is therefore also counted without it."], "members": [{"member": "NSi₂H₆", "note": "Its own record lists a doubt.", "r²SCAN+rVV10": 0.21, "HSE06-D3(BJ)": 0.19, "rev-vdW-DF2": 0.18, "RPBE": 0.22}, {"member": "NiPr₂", "note": "Its own record lists a doubt.", "r²SCAN+rVV10": 0.27, "HSE06-D3(BJ)": 0.37, "rev-vdW-DF2": 0.3, "RPBE": 0.26}], "agreement": {"margin": 0.03, "all methods but RPBE": {"on_each_member's_sign": {"agree": 2, "disagree": 0}, "on_each_pair's_order": {"agree": 1, "disagree": 0}}, "all methods": {"on_each_member's_sign": {"agree": 2, "disagree": 0}, "on_each_pair's_order": {"agree": 1, "disagree": 0}}, "HSE06-D3(BJ) against r²SCAN+rVV10": {"on_each_member's_sign": {"agree": 2, "disagree": 0}, "on_each_pair's_order": {"agree": 1, "disagree": 0}, "mean_difference": 0.04, "mean_absolute_difference_as_percent_of_the_mean_size": 25.0, "mean_absolute_difference_in_changes_between_members_as_percent_of_their_mean_size": 200.0}, "rev-vdW-DF2 against r²SCAN+rVV10": {"on_each_member's_sign": {"agree": 2, "disagree": 0}, "on_each_pair's_order": {"agree": 1, "disagree": 0}, "mean_difference": 0.0, "mean_absolute_difference_as_percent_of_the_mean_size": 12.5, "mean_absolute_difference_in_changes_between_members_as_percent_of_their_mean_size": 100.0}, "RPBE against r²SCAN+rVV10": {"on_each_member's_sign": {"agree": 2, "disagree": 0}, "on_each_pair's_order": {"agree": 1, "disagree": 0}, "mean_difference": 0.0, "mean_absolute_difference_as_percent_of_the_mean_size": 4.2, "mean_absolute_difference_in_changes_between_members_as_percent_of_their_mean_size": 33.3}}}, {"quantity": "the largest rise on the whole way from the reactants to the products, any desorption included, in eV", "methods_and_checks": ["Plane-wave PAW DFT on slabs in VASP 6.6.1, with no zero-point terms. A learned potential proposed the structures, r²SCAN+rVV10 converged them, and any other method is a single point on those. This sort of step missed our check against measurements. Against 2 measured activation energies of water's and methanol's sticking on Si(001), with zero-point terms added, r²SCAN+rVV10 was off by 0.45 eV on average (123% of their mean size), and too low in each. On the same structures the error was 0.27 eV (74%) in HSE06-D3(BJ), 0.33 eV (92%) in rev-vdW-DF2, 0.15 eV (40%) in RPBE. An apparent activation energy of sticking is only a rough measure of the saddle's energy from the gas. No precursor was checked. These checks, and any counts of repeated searches, are from calculations in our DFT code, another code. On our DFT code's structures for 81 cases, VASP's barriers and energies differed from that code's by a mean 0.016 eV in r²SCAN+rVV10 (1.4% of their mean size), by 0.009 eV or less in HSE06-D3(BJ) and RPBE (under 1%), and by 0.031 eV in rev-vdW-DF2 (3%). In the 38 quickest of 64 cases that were repeated whole, r²SCAN+rVV10's values differed by a median 0.013 eV (1%). But three of those searches ended with another path or site, and had values up to fourfold, or 1.5 eV, apart. RPBE has no dispersion term, so can put a state that dispersion binds, as it does a large adsorbed molecule, far too high. The methods' agreement is therefore also counted without it."], "members": [{"member": "NSi₂H₆", "note": "Its own record lists a doubt.", "r²SCAN+rVV10": 0.21, "HSE06-D3(BJ)": 0.19, "rev-vdW-DF2": 0.18, "RPBE": 0.57}, {"member": "NiPr₂", "note": "Its own record lists a doubt.", "r²SCAN+rVV10": 0.27, "HSE06-D3(BJ)": 0.37, "rev-vdW-DF2": 0.3, "RPBE": 0.7}], "agreement": {"margin": 0.03, "all methods but RPBE": {"on_each_member's_sign": {"agree": 2, "disagree": 0}, "on_each_pair's_order": {"agree": 1, "disagree": 0}}, "all methods": {"on_each_member's_sign": {"agree": 2, "disagree": 0}, "on_each_pair's_order": {"agree": 1, "disagree": 0}}, "HSE06-D3(BJ) against r²SCAN+rVV10": {"on_each_member's_sign": {"agree": 2, "disagree": 0}, "on_each_pair's_order": {"agree": 1, "disagree": 0}, "mean_difference": 0.04, "mean_absolute_difference_as_percent_of_the_mean_size": 25.0, "mean_absolute_difference_in_changes_between_members_as_percent_of_their_mean_size": 200.0}, "rev-vdW-DF2 against r²SCAN+rVV10": {"on_each_member's_sign": {"agree": 2, "disagree": 0}, "on_each_pair's_order": {"agree": 1, "disagree": 0}, "mean_difference": 0.0, "mean_absolute_difference_as_percent_of_the_mean_size": 12.5, "mean_absolute_difference_in_changes_between_members_as_percent_of_their_mean_size": 100.0}, "RPBE against r²SCAN+rVV10": {"on_each_member's_sign": {"agree": 2, "disagree": 0}, "on_each_pair's_order": {"agree": 1, "disagree": 0}, "mean_difference": 0.395, "mean_absolute_difference_as_percent_of_the_mean_size": 164.6, "mean_absolute_difference_in_changes_between_members_as_percent_of_their_mean_size": 116.7}}}, {"quantity": "the saddle's energy from the gas, in eV", "methods_and_checks": ["Plane-wave PAW DFT on slabs in VASP 6.6.1, with no zero-point terms. A learned potential proposed the structures, r²SCAN+rVV10 converged them, and any other method is a single point on those. This sort of step missed our check against measurements. Against 2 measured activation energies of water's and methanol's sticking on Si(001), with zero-point terms added, r²SCAN+rVV10 was off by 0.45 eV on average (123% of their mean size), and too low in each. On the same structures the error was 0.27 eV (74%) in HSE06-D3(BJ), 0.33 eV (92%) in rev-vdW-DF2, 0.15 eV (40%) in RPBE. An apparent activation energy of sticking is only a rough measure of the saddle's energy from the gas. No precursor was checked. These checks, and any counts of repeated searches, are from calculations in our DFT code, another code. On our DFT code's structures for 81 cases, VASP's barriers and energies differed from that code's by a mean 0.016 eV in r²SCAN+rVV10 (1.4% of their mean size), by 0.009 eV or less in HSE06-D3(BJ) and RPBE (under 1%), and by 0.031 eV in rev-vdW-DF2 (3%). In the 38 quickest of 64 cases that were repeated whole, r²SCAN+rVV10's values differed by a median 0.013 eV (1%). But three of those searches ended with another path or site, and had values up to fourfold, or 1.5 eV, apart. RPBE has no dispersion term, so can put a state that dispersion binds, as it does a large adsorbed molecule, far too high. The methods' agreement is therefore also counted without it."], "members": [{"member": "NSi₂H₆", "note": "Its own record lists a doubt.", "r²SCAN+rVV10": -0.86, "HSE06-D3(BJ)": -1.28, "rev-vdW-DF2": -0.89, "RPBE": 0.57}, {"member": "NiPr₂", "note": "Its own record lists a doubt.", "r²SCAN+rVV10": -1.01, "HSE06-D3(BJ)": -1.15, "rev-vdW-DF2": -0.94, "RPBE": 0.7}], "agreement": {"margin": 0.03, "all methods but RPBE": {"on_each_member's_sign": {"agree": 2, "disagree": 0}, "on_each_pair's_order": {"agree": 0, "disagree": 1}}, "all methods": {"on_each_member's_sign": {"agree": 0, "disagree": 2}, "on_each_pair's_order": {"agree": 0, "disagree": 1}}, "HSE06-D3(BJ) against r²SCAN+rVV10": {"on_each_member's_sign": {"agree": 2, "disagree": 0}, "on_each_pair's_order": {"agree": 0, "disagree": 1}, "mean_difference": -0.28, "mean_absolute_difference_as_percent_of_the_mean_size": 29.9, "mean_absolute_difference_in_changes_between_members_as_percent_of_their_mean_size": 186.7}, "rev-vdW-DF2 against r²SCAN+rVV10": {"on_each_member's_sign": {"agree": 2, "disagree": 0}, "on_each_pair's_order": {"agree": 1, "disagree": 0}, "mean_difference": 0.02, "mean_absolute_difference_as_percent_of_the_mean_size": 5.3, "mean_absolute_difference_in_changes_between_members_as_percent_of_their_mean_size": 66.7}, "RPBE against r²SCAN+rVV10": {"on_each_member's_sign": {"agree": 0, "disagree": 2}, "on_each_pair's_order": {"agree": 0, "disagree": 1}, "mean_difference": 1.57, "mean_absolute_difference_as_percent_of_the_mean_size": 167.9, "mean_absolute_difference_in_changes_between_members_as_percent_of_their_mean_size": 186.7}}}, {"quantity": "the adsorption energy, in eV", "methods_and_checks": ["Plane-wave PAW DFT on slabs in VASP 6.6.1, with no zero-point terms. A learned potential proposed the structures, r²SCAN+rVV10 converged them, and any other method is a single point on those. This sort of step missed our check against measurements. Against 2 measured activation energies of water's and methanol's sticking on Si(001), with zero-point terms added, r²SCAN+rVV10 was off by 0.45 eV on average (123% of their mean size), and too low in each. On the same structures the error was 0.27 eV (74%) in HSE06-D3(BJ), 0.33 eV (92%) in rev-vdW-DF2, 0.15 eV (40%) in RPBE. An apparent activation energy of sticking is only a rough measure of the saddle's energy from the gas. No precursor was checked. These checks, and any counts of repeated searches, are from calculations in our DFT code, another code. On our DFT code's structures for 81 cases, VASP's barriers and energies differed from that code's by a mean 0.016 eV in r²SCAN+rVV10 (1.4% of their mean size), by 0.009 eV or less in HSE06-D3(BJ) and RPBE (under 1%), and by 0.031 eV in rev-vdW-DF2 (3%). In the 38 quickest of 64 cases that were repeated whole, r²SCAN+rVV10's values differed by a median 0.013 eV (1%). But three of those searches ended with another path or site, and had values up to fourfold, or 1.5 eV, apart. RPBE has no dispersion term, so can put a state that dispersion binds, as it does a large adsorbed molecule, far too high. The methods' agreement is therefore also counted without it."], "members": [{"member": "NSi₂H₆", "note": "Its own record lists a doubt.", "r²SCAN+rVV10": -1.07, "HSE06-D3(BJ)": -1.47, "rev-vdW-DF2": -1.08, "RPBE": 0.35}, {"member": "NiPr₂", "note": "Its own record lists a doubt.", "r²SCAN+rVV10": -1.28, "HSE06-D3(BJ)": -1.52, "rev-vdW-DF2": -1.24, "RPBE": 0.44}], "agreement": {"margin": 0.03, "all methods but RPBE": {"on_each_member's_sign": {"agree": 2, "disagree": 0}, "on_each_pair's_order": {"agree": 1, "disagree": 0}}, "all methods": {"on_each_member's_sign": {"agree": 0, "disagree": 2}, "on_each_pair's_order": {"agree": 0, "disagree": 1}}, "HSE06-D3(BJ) against r²SCAN+rVV10": {"on_each_member's_sign": {"agree": 2, "disagree": 0}, "on_each_pair's_order": {"agree": 1, "disagree": 0}, "mean_difference": -0.32, "mean_absolute_difference_as_percent_of_the_mean_size": 27.2, "mean_absolute_difference_in_changes_between_members_as_percent_of_their_mean_size": 76.2}, "rev-vdW-DF2 against r²SCAN+rVV10": {"on_each_member's_sign": {"agree": 2, "disagree": 0}, "on_each_pair's_order": {"agree": 1, "disagree": 0}, "mean_difference": 0.015, "mean_absolute_difference_as_percent_of_the_mean_size": 2.1, "mean_absolute_difference_in_changes_between_members_as_percent_of_their_mean_size": 23.8}, "RPBE against r²SCAN+rVV10": {"on_each_member's_sign": {"agree": 0, "disagree": 2}, "on_each_pair's_order": {"agree": 0, "disagree": 1}, "mean_difference": 1.57, "mean_absolute_difference_as_percent_of_the_mean_size": 133.6, "mean_absolute_difference_in_changes_between_members_as_percent_of_their_mean_size": 142.9}}}, {"quantity": "the reaction energy, in eV", "methods_and_checks": ["Plane-wave PAW DFT on slabs in VASP 6.6.1, with no zero-point terms. A learned potential proposed the structures, r²SCAN+rVV10 converged them, and any other method is a single point on those. This sort of step missed our check against measurements. Against 2 measured activation energies of water's and methanol's sticking on Si(001), with zero-point terms added, r²SCAN+rVV10 was off by 0.45 eV on average (123% of their mean size), and too low in each. On the same structures the error was 0.27 eV (74%) in HSE06-D3(BJ), 0.33 eV (92%) in rev-vdW-DF2, 0.15 eV (40%) in RPBE. An apparent activation energy of sticking is only a rough measure of the saddle's energy from the gas. No precursor was checked. These checks, and any counts of repeated searches, are from calculations in our DFT code, another code. On our DFT code's structures for 81 cases, VASP's barriers and energies differed from that code's by a mean 0.016 eV in r²SCAN+rVV10 (1.4% of their mean size), by 0.009 eV or less in HSE06-D3(BJ) and RPBE (under 1%), and by 0.031 eV in rev-vdW-DF2 (3%). In the 38 quickest of 64 cases that were repeated whole, r²SCAN+rVV10's values differed by a median 0.013 eV (1%). But three of those searches ended with another path or site, and had values up to fourfold, or 1.5 eV, apart. RPBE has no dispersion term, so can put a state that dispersion binds, as it does a large adsorbed molecule, far too high. The methods' agreement is therefore also counted without it."], "members": [{"member": "NSi₂H₆", "note": "Its own record lists a doubt.", "r²SCAN+rVV10": -2.58, "HSE06-D3(BJ)": -2.86, "rev-vdW-DF2": -2.45, "RPBE": -1.39}, {"member": "NiPr₂", "note": "Its own record lists a doubt.", "r²SCAN+rVV10": -2.69, "HSE06-D3(BJ)": -2.86, "rev-vdW-DF2": -2.53, "RPBE": -1.15}], "agreement": {"margin": 0.03, "all methods but RPBE": {"on_each_member's_sign": {"agree": 2, "disagree": 0}, "on_each_pair's_order": {"agree": 0, "disagree": 0, "too_close_to_tell": 1}}, "all methods": {"on_each_member's_sign": {"agree": 2, "disagree": 0}, "on_each_pair's_order": {"agree": 0, "disagree": 1}}, "HSE06-D3(BJ) against r²SCAN+rVV10": {"on_each_member's_sign": {"agree": 2, "disagree": 0}, "on_each_pair's_order": {"agree": 0, "disagree": 0, "too_close_to_tell": 1}, "mean_difference": -0.225, "mean_absolute_difference_as_percent_of_the_mean_size": 8.5, "mean_absolute_difference_in_changes_between_members_as_percent_of_their_mean_size": 100.0}, "rev-vdW-DF2 against r²SCAN+rVV10": {"on_each_member's_sign": {"agree": 2, "disagree": 0}, "on_each_pair's_order": {"agree": 1, "disagree": 0}, "mean_difference": 0.145, "mean_absolute_difference_as_percent_of_the_mean_size": 5.5, "mean_absolute_difference_in_changes_between_members_as_percent_of_their_mean_size": 27.3}, "RPBE against r²SCAN+rVV10": {"on_each_member's_sign": {"agree": 2, "disagree": 0}, "on_each_pair's_order": {"agree": 0, "disagree": 1}, "mean_difference": 1.37, "mean_absolute_difference_as_percent_of_the_mean_size": 51.8, "mean_absolute_difference_in_changes_between_members_as_percent_of_their_mean_size": 318.2}}}]}